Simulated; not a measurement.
{"formula": "Np2Sb", "space_group": "P6_3/mmc", "property": "Mössbauer parameters", "of": {"nucleus": "237Np"}, "method": {"name": "r²SCAN", "program": "dft", "known_error": "In our tests its isomer shifts missed 6 measured ones by 6 mm/s on average, of a range of 92."}, "notes": ["The parameters are for atoms at rest. They are calculated with harder PAW data than usual. Velocities are for the γ ray of 59.54 keV. The coupling is eQVzz, for the ground level's tabulated quadrupole moment Q of +3886 mb (Stone, IAEA, INDC(NDS)-0833, 2021).", "The isomer shift is against NpAl₂, from the density at the nucleus by a straight line that is fitted to the measured shifts of 6 sites. So few sites, of which only one is in a metal, make the known error itself unsure. The one of Np(VI) was missed by 16 mm/s when it was left out of the fit. We haven't compared this nucleus's calculated couplings with measured ones.", "Spin–orbit coupling is left out, which can move the gradients at and beside Np and Sb. In our tests it moved some heavy elements' by next to nothing, and Bi's in Bi₂Se₃ by over half.", "The gradients are those of the magnetic state, whose order, uneven filling of the orbitals or slight distortion can give a site a gradient or an asymmetry that the structure's symmetry forbids.", "The remaining notes are on the crystal's structure and ground state.", "A partly filled 5f shell has several states in r²SCAN, and a calculation can end in one that is up to 0.1 eV per atom above the lowest, with another gap and another ranking of the magnetic orders. In our tests, r²SCAN's volumes for metals with moments on uranium, plutonium or americium ran from 6% too small to 15% too large.", "The ground state's moments on neptunium are the spins alone, without the orbital moments that spin–orbit coupling brings. The real moments on neptunium, and their order, may be quite different, and in many such metals they vanish.", "DFT can miss strong correlation in the 5f bands of neptunium, so the real states at the Fermi level may be quite different."], "caution": "The crystal's structure or ground state is in some doubt; see the notes after the results.", "structure": {"cell": {"a": 3.593, "c": 11.816}, "sites": [["Np", "4f", "1/3", "2/3", 0.0545], ["Sb", "2b", 0, 0, 0.25]], "relaxed_in": "r²SCAN", "starting_structure": "a guess, made by putting other elements into another crystal's structure, and relaxing or resizing it with learned potentials"}, "values": {"sites": {"Np": {"isomer_shift_mm_per_s": 10, "quadrupole_coupling_mm_per_s": null}}}, "ground_state": {"method": "r²SCAN", "program": "dft", "energy_above_hull_meV_per_atom": 372, "magnetic_order": "antiferromagnetic"}, "notes_on_the_results": {"notes": ["At Np the calculation gives a quadrupole coupling eQVzz of −35.14 mm/s, from Vzz = −18.0 along c and η = 0, with Vzz in 10²¹ V/m².", "No quadrupole coupling is given as a value, since the f shell may be partly filled, and this calculation can't be relied on for which of its orbitals are filled.", "No hyperfine field is given, since at Np it usually comes mostly from the 5f electrons' orbital moment, which needs spin–orbit coupling.", "The remaining notes are on the crystal's structure and ground state.", "Another structure of this formula, one built by analogy in space group C2/m, lies 284 meV per atom below the crystal.", "Only some starts reach its moments, and DFT often gives such a metal moments that the real one lacks, so this one's may not be real.", "Spin–orbit coupling takes the ground state's density of states at the Fermi level from 1.47 to 1.93 per eV per atom. So large a change may come from a sharp peak, and is then unreliable.", "The moments vanish in a run with spin–orbit coupling, so the magnetic order that is given may exist only without it."]}, "run_times": {"this_property": ["r²SCAN single point with electric field gradients, 2 runs (6 atoms, spin-polarised, 800 eV cutoff): 2.4 min (1,800 k-points) and 8.2 min (3,703 k-points) on 16 vCPUs."]}}